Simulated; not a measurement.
{"formula": "Nb3Rh2Ir", "space_group": "P4/mmm", "property": "relaxed structure and formation energy", "method": {"name": "r²SCAN", "program": "dft", "known_error": "On alloys and other crystals with few anions or none in our tests, it missed measured formation enthalpies by 0.05 eV per atom and volumes by 1.5% on average. Its competing phases and elements may have used any of our builds. Put on one zero, their energies agreed within 0.13 meV per atom in nine of ten, but about one magnetic run in fifty ended in another state."}, "notes": ["A learned potential took the relaxation's first steps, and DFT finished it. No distortion of lower symmetry was looked for, except any that an order of spins or orbitals brings, so the crystal may be unstable against one.", "The values with spin–orbit coupling rest on a further run, with no atom moved. All the others leave it out.", "The hull is built from a list of measured and predicted phases of these elements, in the same method. Most of those were relaxed by a learned potential and then loosely by DFT, which in a few left the potential's cell as it was.", "In our tests the cohesive energies of 22 transition metals missed by 0.4 eV per atom on average, and a compound carries its elements' errors in proportion.", "The states at the Fermi level are averaged over about 0.1 eV.", "A label such as Nb1 counts that element's sites, in the structure's order.", "The formation energy is relative to bcc Nb, fcc Rh and fcc Ir.", "Our list of phases has no other structure of this formula, so none was compared."], "values": {"formation_energy_eV_per_atom": -0.499, "energy_above_hull_meV_per_atom": 41, "cohesive_energy_eV_per_atom": 6.72, "band_gap_eV": 0.0, "states_at_fermi_level_per_eV_per_atom": 0.79, "unenhanced_sommerfeld_coefficient_mJ_per_K2_per_mol_of_atoms": 1.87, "density_g_per_cm3": 11.93, "volume_Å3_per_atom": 15.7, "magnetic_order": "none", "formation_energy_with_spin_orbit_eV_per_atom": -0.497, "band_gap_with_spin_orbit_eV": 0.0, "states_at_fermi_level_with_spin_orbit_per_eV_per_atom": 0.8, "dimensions_of_bonding": 3, "is_polar": false, "nearest_neighbours_Å": {"Nb–Rh": 2.78, "Nb–Ir": 2.79}, "neighbours": {"Nb1": "8 Rh at 2.78 Å and 4 Nb at 2.85 Å [cuboctahedron]", "Nb2": "4 Ir at 2.79 Å, 4 Rh at 2.80 Å and 4 Nb at 2.85 Å [cuboctahedron]", "Rh": "8 Nb (4 at 2.78 and 4 at 2.80 Å) and 4 Rh at 2.85 Å [cuboctahedron]", "Ir": "8 Nb at 2.79 Å and 4 Ir at 2.85 Å [cuboctahedron]"}, "shortest_distances_of_other_pairs_Å": {"Rh–Ir": 3.87}, "lowest_mixture_of_other_formulas": [{"formula": "Nb3Ir", "space_group": "Pm-3n", "share_of_atoms": 0.444, "formation_energy_eV_per_atom": -0.487, "structure_is_from": "the Materials Project"}, {"formula": "NbRh3", "space_group": "P6_3/mmc", "share_of_atoms": 0.444, "formation_energy_eV_per_atom": -0.582, "structure_is_from": "the Materials Project"}, {"formula": "NbIr", "space_group": "Cmcm", "share_of_atoms": 0.111, "formation_energy_eV_per_atom": -0.59}], "energy_above_that_mixture_meV_per_atom": 41}, "structure": {"cell": {"a": 2.853, "c": 11.571}, "sites": [["Nb", "1a", 0, 0, 0], ["Nb", "2g", 0, 0, 0.3331], ["Rh", "2h", 0.5, 0.5, 0.1652], ["Ir", "1d", 0.5, 0.5, 0.5]], "relaxed_in": "r²SCAN", "before_relaxation": {"source": "a calculated one from the Alexandria database", "space_group": "P4/mmm", "cell": {"a": 2.871, "c": 11.691}, "sites": [["Nb", "1a", 0, 0, 0], ["Nb", "2g", 0, 0, 0.3335], ["Rh", "2h", 0.5, 0.5, 0.1656], ["Ir", "1d", 0.5, 0.5, 0.5]]}}, "notes_on_the_results": {"notes": ["No lower state came from starting with parallel or opposed spins."]}, "run_times": {"relaxation_and_ground_state": ["The learned potential PET-MAD, first guess at the structure, which DFT may not use (6 atoms): 13 s on 4 vCPUs (AMD EPYC).", "r²SCAN single point, 22 runs: from 7 s (6 atoms, 324 k-points, light settings) to 30 s (12 atoms, 200 k-points, spin-polarised, light settings) on 4 vCPUs (AMD EPYC), summing to 4.5 min.", "r²SCAN relaxation (6 atoms, 392 k-points, 6 steps): 12 s on 4 vCPUs (AMD EPYC).", "r²SCAN relaxation (6 atoms, 864 k-points, 3 steps): 6 s on 16 vCPUs (AMD EPYC).", "r²SCAN single point with band energies (6 atoms, 484 k-points, bands at 207 k-points): 13 s on 4 vCPUs (AMD EPYC).", "r²SCAN single point with density of states (6 atoms, 200 k-points, 1,600-point k-mesh for the density of states): 14 s on 4 vCPUs (AMD EPYC).", "r²SCAN+SOC single point with density of states (6 atoms, 200 k-points, 1,600-point k-mesh for the density of states): 19 s on 16 vCPUs (AMD EPYC).", "Together these used 28 vCPU-minutes."]}}